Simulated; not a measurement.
{"formula": "Co7Pd", "space_group": "Fm-3m", "property": "magnetic ground state among collinear orders", "method": {"name": "r²SCAN", "program": "dft", "known_error": "On metals of V to Ni other than oxides and halides in our tests, it told rightly whether a magnet has a net moment or is an antiferromagnet in 82 of 96, made strong magnets' net moments 14% too large on average, and gave moments to 13 of 22 that have no magnetic order. Its competing phases and elements may have used one too. Put on one zero, their energies agreed within 0.13 meV per atom in nine of ten, but about one magnetic run in fifty ended in another state."}, "notes": ["The moments are spins alone, and a site's is that within a sphere whose radius is about 0.4 of its atom's shortest bond.", "A label such as Co1 counts that element's sites, in the structure's order.", "Moments that are too large can reverse the polarisation's sign, as they do in iron.", "r²SCAN puts the magnetic metals Cr, Fe and Co too low in energy beside many of their compounds, so one that has been made can seem unstable, most of all where that element is among its competing phases.", "In our tests r²SCAN made most magnetic metals' net moments too large, a few by over half. A weak moment can be several times too large, and even a large one may not be real."], "caution": "Some of these results are doubtful; see the notes after them.", "values": {"magnetic_order": "ferromagnetic", "kind_of_order_is_decided_in_this_method": true, "net_moment_μB_per_formula_unit": 13.69, "magnetisation_T": 1.74, "site_moments_μB": {"Pd": 0.31, "Co1": 1.95, "Co2": 2.04}, "spin_polarisation_at_fermi_level_percent": -66, "list_of_orders": [{"order": "parallel spins", "energy_meV_per_magnetic_atom": 0}, {"order": "spins opposed in all of the Co1–Co2 pairs at 2.53 Å and none of the Co2–Co2 pairs at 2.53 Å", "energy_meV_per_magnetic_atom": 121}, {"order": "spins opposed in 1/4 of the Co1–Co2 pairs at 2.53 Å and 1/4 of the Co2–Co2 pairs at 2.53 Å", "energy_meV_per_magnetic_atom": 180}]}, "structure": {"cell": {"a": 7.157}, "sites": [["Pd", "4a", 0, 0, 0], ["Co", "4b", 0.5, 0.5, 0.5], ["Co", "24d", 0, 0.25, 0.25]], "relaxed_in": "r²SCAN", "starting_structure": "a guess, made by putting other elements into a known structure and scaling its cell"}, "ground_state": {"method": "r²SCAN", "program": "dft", "energy_above_hull_meV_per_atom": 62}, "notes_on_the_results": {"notes": ["By their coarse meshes of k-points, the list's energies can be several meV off.", "The polarisation is averaged over about 0.1 eV, and is negative since it favours the minority spin.", "This is the lowest state found from 12 collinear starts. The list's distances and energies, per Co, are from rougher runs with fewer k-points, on the structure relaxed from parallel spins. The list leaves out further states, from +217 up."]}}